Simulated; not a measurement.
{"material": "amorphous SiO₂/largely crystalline HfO₂ with an oxide layer of 75% Po and 25% Ra", "family": "dipole layers between amorphous silica and largely crystalline hafnia", "design": {"dopant": "Ra", "codopant": "Po", "share": 75}, "added_cations_1e14_per_cm2": {"Po": 5.44, "Ra": 1.81}, "method": "Learned potentials made this structure. NEP89 quenched the two films, and PET-MAD relaxed them, and then, with every mass set to 25 u, melted the middle of the stack at 5000 K, held it at 3200 K for 4.5 ps, cooled it to 1400 K in 9 ps and then to 100 K, and relaxed it. r²SCAN at 500 eV (PAW, Γ point, dipole correction) then relaxed it for up to 12 steps, towards 0.12 eV/Å. Atoms tagged 0 stayed where the potentials put them, and those tagged 2 moved as one body. The undoped stacks' and crystalline oxides' values were calculated beforehand in the DFT code, with the same PAW files. A threshold shift is the vacuum step of a blank, which is the same stack with a layer of HfO₂, less this stack's.", "check_against_measurements": "This method missed its check: for six elements, differences between mean shifts were 0.32 V off, where 0.25 was allowed and predicting no change gives 0.44. That supports a large change's direction, and not its size. The other quantities are unchecked. No measured shift was compared for Po. No measured shift was compared for Ra.", "limits": "There is no silicon channel, gate metal or fixed charge, and the layer was put at the interface by hand. The potentials have no explicit long-range electrostatics. PET-MAD's energies favour large dipoles more than r²SCAN's do, so it probably exaggerates differences between layers. The slab's free faces can set its gap. The melt's height is fixed by an assumed volume for each oxide, which the added thickness mostly repeats.", "note": "This is one small glass. Its step scatters from glass to glass by 0.6 to 1.2 V, depending on the layer, so only the mean of many is a prediction. A state's shares are as the DFT code divides it among the atoms, and another division would give other shares.", "zero_of_the_shifts": "The blank only adds HfO₂ to HfO₂, which should shift nothing, yet its vacuum step lies 0.26 ± 0.05 V from that of the stack with no layer, for an unknown cause. So the zero of these shifts is unsure by about that much, and those from the blank were mostly more negative than the measured ones.", "threshold_shift_of_all_cells_V": {"mean": -1.266, "standard_error": 0.074, "cells": 126, "mean_from_the_stack_with_no_layer": -0.997}, "r2SCAN": {"vacuum_step_hafnia_less_silica_eV": -0.933, "slab_gap_eV": 2.79, "highest_filled_state_shares": {"O": 0.95, "Si": 0.0, "Hf": 0.05, "Po": 0.0, "Ra": 0.0}, "lowest_empty_state_shares": {"O": 0.46, "Si": 0.01, "Hf": 0.02, "Po": 0.51, "Ra": 0.0}, "threshold_shift_V": -0.065, "largest_force_left_eV_per_angstrom": 0.057, "dopants": {"Po": {"effective_coordination_number": 3.76, "oxygen_bond_angstrom": 2.102, "share_of_its_oxygens_on_Si": 0.45, "share_of_its_oxygens_on_Hf": 0.5}, "Ra": {"effective_coordination_number": 7.81, "oxygen_bond_angstrom": 2.847, "share_of_its_oxygens_on_Si": 0.19, "share_of_its_oxygens_on_Hf": 0.81}}, "Si_O_Si_bridges": 40, "oxygens_on_one_Si": 16, "O_O_bonds": 0}, "structure_from_the_learned_potentials": {"cell_angstrom": [10.5, 10.5, 30.0], "elements": "O O Si Si Si Si O Si O O O Si O O O O O O O O Si Si Si Si O O O O O O O Si O O O O O O Si O Si O O O Si Si Si Si O O Si Si Si O O O Si O O O O O O Si Si Si O O O O O O Hf O O O Hf O Hf O O Hf Hf O Hf O O O O Hf O Hf Hf O O O O O O O O O O O O O O O O Hf O O Hf Hf O Hf O O O O Hf Hf Hf O Hf Hf Hf Hf O O O O O O Hf O O O O Hf Hf O O Hf O Po O Po O O O Ra O Ra O O O Po O O Po O O O Po Po", "tags": "0100001111100111010100100100001000100110110110111110111110110001001100001121112222212221222111221122212121111112122221121212122112112221121121211111111111111111111111", "positions_angstrom": [[1.488, 1.186, 7.039], [3.408, 1.331, 10.064], [5.208, 3.607, 6.383], [2.001, 6.512, 8.604], [0.108, 1.765, 7.734], [2.524, 10.424, 6.813], [7.19, 2.612, 12.919], [7.511, 1.966, 14.363], [2.966, 3.29, 11.771], [3.682, 1.032, 12.622], [10.363, 8.472, 14.969], [10.142, 4.735, 8.034], [2.964, 9.984, 8.332], [8.916, 7.726, 10.52], [4.628, 9.604, 10.336], [8.765, 0.934, 14.466], [0.076, 7.246, 5.24], [8.432, 5.105, 11.505], [6.92, 10.474, 6.252], [7.105, 9.514, 10.996], [5.449, 0.636, 6.586], [6.545, 5.991, 6.525], [4.602, 6.109, 11.518], [3.738, 6.014, 6.248], [5.057, 3.62, 8.0], [6.734, 3.798, 10.014], [7.717, 6.801, 5.769], [5.443, 2.107, 5.906], [2.614, 6.814, 5.416], [1.752, 9.341, 5.882], [2.098, 7.264, 10.017], [5.653, 4.68, 9.063], [9.348, 0.839, 7.224], [1.266, 7.563, 7.608], [8.728, 6.93, 13.155], [9.539, 5.99, 7.213], [3.376, 6.123, 7.833], [5.501, 7.421, 11.314], [8.329, 3.863, 10.462], [9.103, 8.836, 6.355], [5.639, 9.02, 11.439], [0.354, 1.746, 9.285], [10.342, 3.314, 7.253], [6.168, 0.989, 14.79], [2.054, 9.923, 18.473], [9.23, 7.217, 6.169], [2.652, 1.738, 11.485], [1.22, 8.701, 14.048], [4.575, 5.289, 10.094], [9.08, 4.401, 9.165], [10.198, 1.337, 10.688], [4.172, 0.146, 9.211], [1.703, 6.979, 11.57], [2.632, 8.427, 18.726], [9.052, 2.485, 10.964], [1.307, 8.278, 12.474], [9.221, 6.544, 11.644], [7.96, 9.428, 8.449], [1.056, 1.331, 11.613], [9.508, 10.364, 10.518], [6.523, 4.466, 5.957], [3.907, 4.44, 5.82], [3.986, 0.092, 6.066], [8.395, 9.245, 10.066], [1.427, 7.761, 5.991], [8.323, 10.082, 7.022], [5.471, 5.183, 12.521], [3.105, 6.346, 12.103], [5.176, 6.732, 6.058], [1.083, 5.178, 8.644], [6.45, 5.825, 8.176], [5.37, 0.556, 8.205], [7.695, 1.619, 20.653], [2.002, 5.834, 21.003], [7.44, 4.233, 22.938], [3.682, 1.944, 16.07], [9.153, 7.824, 16.585], [0.382, 2.084, 16.14], [7.441, 8.014, 24.317], [0.446, 6.767, 22.736], [3.941, 4.239, 22.948], [5.691, 5.35, 23.221], [3.939, 8.017, 24.323], [8.959, 8.057, 20.48], [5.691, 0.106, 23.23], [0.441, 4.238, 22.947], [9.19, 1.468, 24.71], [4.129, 3.153, 19.563], [2.19, 1.473, 24.717], [3.94, 2.769, 24.341], [5.691, 1.47, 24.707], [10.358, 0.295, 15.47], [2.021, 1.957, 17.199], [2.106, 2.899, 21.063], [2.191, 9.165, 24.754], [2.19, 3.918, 24.76], [0.629, 10.235, 19.284], [0.548, 5.238, 19.012], [9.187, 3.913, 24.759], [0.443, 9.492, 22.937], [3.933, 1.52, 22.754], [5.64, 0.769, 20.999], [2.189, 6.723, 24.701], [2.38, 4.88, 14.936], [7.439, 1.515, 22.752], [9.083, 5.564, 21.054], [1.039, 2.508, 18.873], [6.889, 2.997, 19.454], [5.681, 8.0, 20.064], [5.652, 4.5, 19.179], [9.377, 2.702, 20.531], [3.929, 6.768, 22.737], [0.057, 6.606, 20.34], [0.442, 8.015, 24.322], [5.693, 9.161, 24.749], [2.191, 0.111, 23.235], [7.441, 9.488, 22.931], [5.848, 5.414, 21.105], [7.181, 5.837, 18.824], [3.939, 9.492, 22.938], [9.192, 9.532, 19.113], [0.44, 2.768, 24.342], [3.759, 1.521, 20.693], [9.192, 6.718, 24.689], [0.505, 1.541, 20.644], [9.191, 5.349, 23.221], [2.19, 5.355, 23.226], [7.314, 6.794, 20.58], [9.436, 9.873, 16.976], [5.694, 3.915, 24.76], [7.62, 8.449, 17.846], [10.144, 7.614, 18.281], [5.689, 6.721, 24.688], [0.442, 1.52, 22.755], [7.44, 2.766, 24.338], [2.234, 0.275, 21.189], [9.281, 0.204, 21.088], [9.189, 9.158, 24.747], [7.901, 0.526, 18.983], [4.066, 3.974, 15.862], [9.192, 0.105, 23.23], [3.878, 5.848, 19.2], [7.439, 6.762, 22.733], [2.255, 4.255, 19.544], [7.763, 3.186, 15.427], [7.838, 5.49, 14.451], [1.683, 10.354, 16.941], [5.158, 3.131, 12.267], [9.322, 5.805, 15.829], [4.866, 3.35, 14.205], [7.154, 7.136, 15.652], [5.916, 1.125, 17.505], [3.174, 0.628, 18.776], [9.181, 3.796, 17.84], [4.194, 6.2, 16.201], [2.591, 3.992, 17.436], [2.437, 7.888, 14.772], [4.365, 0.023, 14.366], [1.377, 10.299, 14.173], [0.308, 6.139, 11.572], [2.17, 6.393, 16.18], [5.123, 9.289, 16.319], [5.527, 4.05, 17.211], [5.359, 9.371, 12.995], [5.769, 7.61, 17.204], [3.714, 7.468, 20.455]]}, "structure_after_r2SCAN": {"cell_angstrom": [10.5, 10.5, 30.0], "elements": "O O Si Si Si Si O Si O O O Si O O O O O O O O Si Si Si Si O O O O O O O Si O O O O O O Si O Si O O O Si Si Si Si O O Si Si Si O O O Si O O O O O O Si Si Si O O O O O O Hf O O O Hf O Hf O O Hf Hf O Hf O O O O Hf O Hf Hf O O O O O O O O O O O O O O O O Hf O O Hf Hf O Hf O O O O Hf Hf Hf O Hf Hf Hf Hf O O O O O O Hf O O O O Hf Hf O O Hf O Po O Po O O O Ra O Ra O O O Po O O Po O O O Po Po", "tags": "0100001111100111010100100100001000100110110110111110111110110001001100001121112222212221222111221122212121111112122221121212122112112221121121211111111111111111111111", "positions_angstrom": [[1.488, 1.186, 7.039], [3.404, 1.343, 10.041], [5.208, 3.607, 6.383], [2.001, 6.512, 8.604], [0.108, 1.765, 7.734], [2.524, 10.424, 6.813], [6.94, 2.368, 12.709], [7.351, 1.91, 14.204], [2.854, 3.298, 11.697], [3.629, 1.063, 12.59], [10.318, 8.384, 14.919], [10.142, 4.735, 8.034], [2.964, 9.984, 8.332], [8.934, 7.704, 10.474], [4.646, 9.625, 10.337], [8.603, 0.877, 14.284], [0.076, 7.246, 5.24], [8.443, 5.083, 11.508], [6.92, 10.474, 6.252], [7.125, 9.492, 11.002], [5.449, 0.636, 6.586], [6.545, 5.991, 6.525], [4.612, 6.126, 11.517], [3.738, 6.014, 6.248], [5.057, 3.62, 8.0], [6.733, 3.805, 10.001], [7.717, 6.801, 5.769], [5.443, 2.107, 5.906], [2.614, 6.814, 5.416], [1.752, 9.341, 5.882], [2.109, 7.269, 10.009], [5.653, 4.68, 9.063], [9.348, 0.839, 7.224], [1.266, 7.563, 7.608], [8.727, 6.941, 13.109], [9.539, 5.99, 7.213], [3.376, 6.123, 7.833], [5.491, 7.44, 11.298], [8.323, 3.855, 10.45], [9.103, 8.836, 6.355], [5.649, 9.036, 11.443], [0.329, 1.761, 9.286], [10.342, 3.314, 7.253], [6.03, 1.043, 14.83], [1.728, 9.844, 18.393], [9.23, 7.217, 6.169], [2.6, 1.735, 11.45], [1.158, 8.689, 14.0], [4.576, 5.286, 10.097], [9.078, 4.406, 9.164], [10.172, 1.324, 10.678], [4.172, 0.146, 9.211], [1.702, 6.96, 11.552], [2.34, 8.382, 18.72], [9.034, 2.478, 10.966], [1.278, 8.258, 12.431], [9.23, 6.536, 11.618], [7.96, 9.428, 8.449], [1.022, 1.29, 11.596], [9.499, 10.354, 10.494], [6.523, 4.466, 5.957], [3.907, 4.44, 5.82], [3.986, 0.092, 6.066], [8.398, 9.226, 10.054], [1.427, 7.761, 5.991], [8.323, 10.082, 7.022], [5.48, 5.19, 12.506], [3.109, 6.345, 12.093], [5.176, 6.732, 6.058], [1.083, 5.178, 8.644], [6.45, 5.825, 8.176], [5.37, 0.556, 8.205], [7.356, 1.547, 20.542], [1.662, 5.756, 20.862], [7.062, 4.157, 22.813], [3.372, 1.843, 15.871], [8.998, 7.766, 16.498], [0.132, 1.984, 16.012], [7.063, 7.938, 24.192], [0.067, 6.692, 22.61], [3.562, 4.163, 22.822], [5.313, 5.274, 23.096], [3.561, 7.941, 24.197], [8.614, 7.974, 20.328], [5.313, 0.03, 23.104], [0.063, 4.162, 22.822], [8.812, 1.392, 24.584], [3.787, 3.068, 19.455], [1.812, 1.397, 24.592], [3.562, 2.693, 24.216], [5.313, 1.394, 24.582], [10.154, 0.209, 15.335], [1.744, 1.872, 17.093], [1.744, 2.833, 20.944], [1.813, 9.09, 24.628], [1.812, 3.842, 24.635], [0.294, 10.193, 19.158], [0.196, 5.146, 18.872], [8.809, 3.838, 24.634], [0.065, 9.416, 22.812], [3.555, 1.444, 22.629], [5.279, 0.683, 20.849], [1.811, 6.647, 24.575], [2.163, 4.915, 14.786], [7.061, 1.44, 22.627], [8.721, 5.496, 20.912], [0.707, 2.441, 18.74], [6.527, 2.945, 19.406], [5.38, 7.934, 19.798], [5.298, 4.41, 19.025], [9.032, 2.626, 20.428], [3.55, 6.692, 22.611], [-0.273, 6.511, 20.201], [0.064, 7.94, 24.197], [5.315, 9.085, 24.624], [1.813, 0.035, 23.11], [7.063, 9.412, 22.806], [5.402, 5.427, 20.95], [6.834, 5.752, 18.684], [3.561, 9.417, 22.812], [8.861, 9.489, 18.999], [0.062, 2.692, 24.216], [3.399, 1.448, 20.587], [8.814, 6.642, 24.564], [0.153, 1.483, 20.522], [8.812, 5.273, 23.096], [1.812, 5.28, 23.101], [6.991, 6.714, 20.445], [9.174, 9.797, 16.815], [5.316, 3.839, 24.634], [7.425, 8.357, 17.774], [9.946, 7.582, 18.198], [5.311, 6.645, 24.562], [0.064, 1.444, 22.629], [7.062, 2.69, 24.212], [1.874, 0.2, 21.064], [8.923, 0.113, 20.962], [8.811, 9.083, 24.622], [7.622, 0.516, 18.83], [3.802, 3.881, 15.741], [8.814, 0.029, 23.105], [3.515, 5.746, 18.984], [7.061, 6.686, 22.608], [1.896, 4.169, 19.399], [7.699, 3.259, 15.088], [7.806, 5.457, 14.354], [1.407, 10.24, 16.839], [5.02, 3.164, 12.177], [9.244, 5.758, 15.73], [4.7, 3.348, 14.098], [7.018, 7.024, 15.591], [5.465, 1.016, 17.579], [2.825, 0.578, 18.667], [8.818, 3.615, 17.748], [4.037, 6.111, 16.124], [2.319, 3.877, 17.291], [2.401, 7.914, 14.727], [4.289, 0.04, 14.331], [1.244, 10.29, 14.083], [0.313, 6.11, 11.539], [2.052, 6.391, 16.053], [4.965, 9.208, 16.185], [5.26, 3.876, 17.077], [5.347, 9.424, 12.977], [5.619, 7.546, 17.105], [3.462, 7.294, 20.312]]}, "run_times": ["melt and quench of 2 cells with the learned potential PET-MAD, 64 runs (166 atoms): 2,063 to 6,003 s each on 4 vCPUs (AMD EPYC, Intel Xeon).", "r²SCAN relaxation, 128 runs (166 atoms): 557 to 3,109 s each on 16 vCPUs (AMD EPYC, Intel Xeon).", "HSE06 single point, 4 runs (166 atoms): 847 to 1,569 s each on 16 vCPUs (AMD EPYC, Intel Xeon)."]}